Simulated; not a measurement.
{"formula": "MgTiIr2", "space_group": "P4/mmm", "property": "relaxed structure and formation energy", "method": {"name": "r²SCAN", "program": "our DFT code", "known_error": "On alloys and other crystals with few anions or none in our tests, it missed measured formation enthalpies by 0.05 eV per atom and volumes by 1.5% on average. Its competing phases and elements may have used any of our builds. Put on one zero, their energies agreed within 0.13 meV per atom in nine of ten, but about one magnetic run in fifty ended in another state."}, "notes": ["A learned potential took the relaxation's first steps, and DFT finished it. No distortion of lower symmetry was looked for, except any that an order of spins or orbitals brings, so the crystal may be unstable against one.", "The values with spin–orbit coupling rest on a further run, with no atom moved. All the others leave it out. In our tests on six compounds, our DFT code and VASP differed by 0.01 eV per atom on average in the coupling's effect on the formation energy.", "The hull is built from a list of measured and predicted phases of these elements, in the same method. Most of those were relaxed by a learned potential and then loosely by DFT, which in a few left the potential's cell as it was.", "In our tests the cohesive energies of 22 transition metals missed by 0.4 eV per atom on average, and a compound carries its elements' errors in proportion.", "The states at the Fermi level are averaged over about 0.1 eV.", "The formation energy is relative to hcp Mg, ω-Ti (lower in r²SCAN than its usual form) and fcc Ir."], "structure": {"cell": {"a": 3.097, "c": 6.159}, "sites": [["Mg", "1a", 0, 0, 0], ["Ti", "1b", 0, 0, 0.5], ["Ir", "2h", 0.5, 0.5, 0.262]], "relaxed_in": "r²SCAN", "before_relaxation": {"source": "a calculated one from the Open Quantum Materials Database", "space_group": "P4/mmm", "cell": {"a": 3.107, "c": 6.2}, "sites": [["Mg", "1a", 0, 0, 0], ["Ti", "1b", 0, 0, 0.5], ["Ir", "2h", 0.5, 0.5, 0.2631]]}}, "values": {"formation_energy_eV_per_atom": -0.85, "energy_above_hull_meV_per_atom": 11, "cohesive_energy_eV_per_atom": 6.01, "band_gap_eV": 0.0, "states_at_fermi_level_per_eV_per_atom": 0.15, "unenhanced_sommerfeld_coefficient_mJ_per_K2_per_mol_of_atoms": 0.36, "density_g_per_cm3": 12.84, "volume_Å3_per_atom": 14.77, "magnetic_order": "none", "formation_energy_with_spin_orbit_eV_per_atom": -0.832, "band_gap_with_spin_orbit_eV": 0.0, "states_at_fermi_level_with_spin_orbit_per_eV_per_atom": 0.15, "dimensions_of_bonding": 3, "is_polar": false, "nearest_neighbours_Å": {"Ti–Ir": 2.64, "Mg–Ir": 2.72}, "neighbours": {"Mg": "8 Ir at 2.72 Å, 2 Ti at 3.08 Å and 4 Mg at 3.10 Å", "Ti": "8 Ir at 2.64 Å, 2 Mg at 3.08 Å and 4 Ti at 3.10 Å", "Ir": "4 Ti at 2.64 Å, 4 Mg at 2.72 Å and 5 Ir (1 at 2.93 and 4 at 3.10 Å)"}, "lowest_mixture_of_other_formulas": [{"formula": "MgTi2Ir3", "space_group": "P4/mmm", "share_of_atoms": 0.5, "formation_energy_eV_per_atom": -0.848, "structure_is_from": "Alexandria"}, {"formula": "Mg2TiIr3", "space_group": "Cmmm", "share_of_atoms": 0.5, "formation_energy_eV_per_atom": -0.715, "structure_is_from": "Alexandria"}], "energy_above_that_mixture_meV_per_atom": -69}, "notes_on_the_results": {"notes": ["The crystal lies 11 meV per atom above another structure of this formula, one from the Materials Project in space group Fm-3m. That structure has a formation energy of −0.861 eV per atom and 14.6 Å³ per atom, and is listed with 4 atoms in its primitive cell. On its own mesh of k-points, that structure's gap is 0.2 eV in r²SCAN (a full calculation, which looks between those k-points, may find it up to 1 eV narrower, or closed).", "No lower state came from starting with parallel spins.", "It has no gap, as the valence and conduction bands overlap, by at least 0.26 eV.", "With spin–orbit coupling it has no gap, as the valence and conduction bands overlap by at least 0.11 eV. Without it there is none, as they overlap by at least 0.26 eV. The two overlaps come from different k-points, so a change in them needn't all be the coupling's."]}, "run_times": {"relaxation_and_ground_state": ["The learned potential PET-MAD, first guess at the structure, which DFT may not use (4 atoms): 13 s on 4 vCPUs (AMD EPYC).", "Our DFT code, r²SCAN single point, 4 runs (4 atoms): from 5 s (144 k-points, spin-polarised) to 11 s (512 k-points, spin-polarised, light settings) on 4 vCPUs (AMD EPYC), summing to 32 s.", "Our DFT code, r²SCAN relaxation (4 atoms, 576 k-points, 6 steps): 11 s on 4 vCPUs (AMD EPYC).", "Our DFT code, r²SCAN relaxation (4 atoms, 3,584 k-points, 5 steps): 14 s on 16 vCPUs (AMD EPYC).", "Our DFT code, r²SCAN single point with band energies, 3 runs (4 atoms, 810 k-points): from 6 s (bands at 10 k-points) to 9 s (bands at 325 k-points) on 4 vCPUs (AMD EPYC), summing to 22 s.", "Our DFT code, r²SCAN single point with band energies (4 atoms, 810 k-points, bands at 1,028 k-points): 8 s on 16 vCPUs (AMD EPYC).", "Our DFT code, r²SCAN single point with density of states (4 atoms, 2,744 k-points): 17 s on 4 vCPUs (AMD EPYC).", "Our DFT code, r²SCAN+SOC single point with density of states (4 atoms, 2,744 k-points): 15 s on 16 vCPUs (AMD EPYC).", "Our DFT code, r²SCAN+SOC single point with band energies (4 atoms, 2,744 k-points, bands at 12 k-points): 8 s on 16 vCPUs (AMD EPYC).", "Together these used 18 vCPU-minutes."]}}